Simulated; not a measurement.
{"formula": "TiCuSiAs", "space_group": "P4/nmm", "property": "orbital make-up of the electronic states", "method": {"name": "r²SCAN, with Löwdin's projections of the states", "program": "our DFT code", "known_error": "In our tests on 61 crystals, our DFT code and VASP agreed within 0.05 eV on a centre and 1 point on a share nine times in ten, but another choice of orbitals often changes a share by 10 to 60% of itself, and typically moves a centre by 0.1 eV, or by 0.3 for an early metal's d and 0.7 for a metal's p."}, "notes": ["Our DFT code projects the states on free atoms' orbitals, made orthogonal by Löwdin's method, and our own script averages over energy, so counts and shares are approximate.", "A shell's centre is the mean energy of the middle 80% of its filled states, over all its element's atoms, and its marks are the means around their 10% and 90% points. Its count includes its share of the bonds, so a formally empty shell has one too.", "Energies are from the Fermi level, and states are counted down to −12 eV, or −17 for Ti 3d, Si 3p, As 4s and As 4p. A shell may have gaps between its marks, so its centre is a mean and needn't be a level. Weight in a distant band can pull a mark far out, and the centre too.", "Densities of states are of both spins, and are converged to about 5%, except beside narrow peaks and in dips. Those at the Fermi level are averaged over about 0.1 eV, so beside a steep edge they take in its tail.", "The rest of the states lies in shells that aren't named, such as most elements' outer s, or in no orbital, as between the atoms. Most metals' empty p shells aren't projected on, so their neighbours' counts and shares take in part of that weight."], "values": {"filled_shells": {"Ti 3d": {"electrons_per_atom": 3.0, "centre_eV": -2.41, "lower_mark_eV": -6.4, "upper_mark_eV": -0.7}, "Cu 3d": {"electrons_per_atom": 9.7, "centre_eV": -3.72, "lower_mark_eV": -5.1, "upper_mark_eV": -2.3}, "Si 3p": {"electrons_per_atom": 2.9, "centre_eV": -4.23, "lower_mark_eV": null, "upper_mark_eV": -1.4}, "As 4s": {"electrons_per_atom": 1.6, "centre_eV": -12.08, "lower_mark_eV": -13.3, "upper_mark_eV": -6.9}, "As 4p": {"electrons_per_atom": 3.9, "centre_eV": -4.29, "lower_mark_eV": -6.8, "upper_mark_eV": -1.3}}, "states_at_the_fermi_level_per_eV_per_atom": 0.24, "mean_states_per_eV_per_atom_in_ranges_from_the_fermi_level": {"−1.5 to 0 eV": 0.36, "−0.3 to 0 eV": 0.19, "0 to 0.3 eV": 0.31, "0 to 1.5 eV": 0.44}, "shares_at_the_fermi_level_percent": {"Ti 3d": 57, "As 4p": 14, "Si 3p": 14, "Cu 3d": 6, "the rest": 10}, "states_at_the_fermi_level_per_eV_per_atom_of_its_element": {"Ti 3d": 0.54, "Cu 3d": 0.052, "Si 3p": 0.13, "As 4s": 0.003, "As 4p": 0.13}}, "structure": {"origin_choice": 2, "cell": {"a": 3.533, "c": 9.339}, "sites": [["Ti", "2c", 0.25, 0.25, 0.285], ["Cu", "2a", 0.75, 0.25, 0], ["Si", "2b", 0.75, 0.25, 0.5], ["As", "2c", 0.25, 0.25, 0.8108]], "relaxed_in": "r²SCAN", "starting_structure": "a calculated one from the Materials Project"}, "ground_state": {"method": "r²SCAN", "program": "our DFT code", "energy_above_hull_meV_per_atom": 47, "magnetic_order": "none"}, "notes_on_the_results": {"notes": ["Part of Si 3p lies far down, among the s bands, which pull its lower mark down to −9.6 eV, so that isn't given as a value.", "Within 1.5 eV of the Fermi level the density of states, per eV and atom and averaged over about 0.1 eV, is highest (0.59) at −1.30 eV. Within 1.5 eV of the Fermi level it is lowest (0.17) at −0.20 eV."]}, "run_times": {"this_property": ["Our DFT code, r²SCAN single point with density of states (8 atoms, 400 k-points, 2,527-point k-mesh for the density of states): 10 s on 16 vCPUs (Intel Xeon)."]}}